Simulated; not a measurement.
{"material": "amorphous Al₀.₇B₀.₃O₁.₅ on GaN", "family": "amorphous insulators on GaN and silicon carbide", "design": {"channel": "GaN", "host": "Al", "guest": "B", "share": 0.3, "nitrogen": 0}, "what": "one cell of amorphous Al₀.₇B₀.₃O₁.₅", "formula": "Al35B15O75", "method": "Quenched from the melt with the learned potential PET-MAD, which also gave the vibrations, and relaxed with its cell in r²SCAN (our DFT code). The gap with vibrations is from one snapshot, so its difference from the gap at rest is noisy. A gap is at Γ. It passes over one filled level for every 20 anions, and up to as many empty ones that are spread over fewer than ten atoms. The optical permittivity is from r²SCAN in VASP.", "check_against_measurements": {"summary": "Barriers for holes were compared with 18 photoemission values from three groups, mostly of simple oxides on GaN. A change of insulator within one group's values was 0.63 eV off, against 1.03 eV for predicting no change, but among the metal oxides alone it was hardly better than predicting no change. Barriers for electrons failed the same check (1.6 eV off, no better than no change), and oxynitrides, the interface's own dipole and the other properties are unchecked.", "properties": {"barrier for holes": {"bar": "missed, with an error in a change of 0.63 eV, where 0.5 was allowed and predicting no change gives 1.03", "least_change_taken_as_resolved": "0.65 eV"}}, "failed": {"barrier for electrons": "an error in a change of 1.63 eV, against a bar of 0.50 and 1.60 for predicting no change"}}, "known_limit": "Against 12 measured cases on GaN and SiC, ten of this method's conduction edges were within about 0.8 eV, as often high as low. MgO's was about 3 eV too low, and that of an oxide of Al and Ti 1.5 eV too high. So a change in the barrier for electrons between insulators was no better than predicting none.", "caveats": ["By our own rule, a cell is partly crystallised if its cations' strongest Bragg peak is over half a perfect crystal's. Glassy ones have 0.15 to 0.4 of it, and some lie between.", "The hybrid's gaps of these glasses can miss those of real films by about 2 eV either way. Silica's is 9.9 eV against a measured 8.9 (Afanas'ev and Stesmans, 2000), and MgO's barriers on GaN are 2.3 eV for holes and 0.1 for electrons, against a measured 1.2 and 2.8 (Supardan and colleagues, 2019)."], "quench_ps": 14.1, "partly_crystallised": false, "density_g_cm3": 2.483, "optical_permittivity_zz": 2.387, "gap_ev": {"r2scan": 4.685, "hse06": 5.781, "dielectric_dependent_pbe0": 8.218, "dielectric_dependent_pbe0_with_vibrations": 8.141}, "cations": {"Al": {"anions_around": 4.4, "median_bond_angstrom": 1.801}, "B": {"anions_around": 3.067, "median_bond_angstrom": 1.377}}, "largest_force_left_ev_angstrom": 0.028, "structure_from_learned_potential": {"lattice_angstrom": [[11.57, 0.0, 0.0], [0.0, 11.57, 0.0], [0.0, 0.0, 11.57]], "sites_fractional": [["O", 0.2446, 0.116, 0.8161], ["O", 0.652, 0.2729, 0.4562], ["O", 0.6382, 0.9767, 0.7751], ["O", 0.5961, 0.5148, 0.6963], ["Al", 0.746, 0.1419, 0.4449], ["B", 0.3915, 0.079, 0.5981], ["Al", 0.0297, 0.9579, 0.4416], ["Al", 0.4711, 0.2863, 0.0882], ["O", 0.2462, 0.7128, 0.9818], ["O", 0.4018, 0.6511, 0.3493], ["B", 0.2339, 0.8324, 0.4644], ["B", 0.3568, 0.3343, 0.8778], ["B", 0.7106, 0.3721, 0.4126], ["O", 0.8468, 0.6738, 0.2806], ["O", 0.9926, 0.537, 0.0771], ["O", 0.7476, 0.7646, 0.481], ["O", 0.5507, 0.4072, 0.0777], ["Al", 0.2446, 0.6363, 0.6498], ["Al", 0.2821, 0.8958, 0.2402], ["Al", 0.2884, 0.343, 0.3122], ["O", 0.0482, 0.1199, 0.7513], ["Al", 0.0173, 0.1912, 0.3427], ["Al", 0.7654, 0.9098, 0.5662], ["Al", 0.8429, 0.032, 0.0061], ["O", 0.2368, 0.7981, 0.3484], ["Al", 0.4577, 0.4587, 0.6724], ["Al", 0.1176, 0.8027, 0.8027], ["Al", 0.1541, 0.064, 0.1597], ["O", 0.5383, 0.1617, 0.1303], ["O", 0.8805, 0.1895, 0.4038], ["O", 0.7842, 0.6101, 0.6694], ["O", 0.7802, 0.4841, 0.8805], ["O", 0.2929, 0.4837, 0.3709], ["Al", 0.9119, 0.8016, 0.0203], ["O", 0.4146, 0.8377, 0.1878], ["B", 0.9574, 0.1597, 0.8189], ["O", 0.0216, 0.6916, 0.7333], ["O", 0.9771, 0.4932, 0.7765], ["Al", 0.6906, 0.5771, 0.7997], ["B", 0.5928, 0.7156, 0.9178], ["O", 0.1021, 0.3672, 0.1128], ["O", 0.5874, 0.8174, 0.3532], ["O", 0.9599, 0.6928, 0.496], ["Al", 0.2874, 0.8964, 0.6601], ["Al", 0.8676, 0.7884, 0.3865], ["Al", 0.9809, 0.6057, 0.2227], ["Al", 0.4982, 0.2621, 0.4776], ["O", 0.8301, 0.8421, 0.6913], ["B", 0.2904, 0.6503, 0.0704], ["O", 0.3358, 0.3227, 0.1652], ["O", 0.5453, 0.7948, 0.9824], ["O", 0.2595, 0.3725, 0.9282], ["O", 0.6046, 0.8719, 0.5598], ["O", 0.7983, 0.8883, 0.2694], ["O", 0.7704, 0.4954, 0.1466], ["O", 0.1352, 0.8754, 0.5112], ["O", 0.1619, 0.2655, 0.3466], ["O", 0.9933, 0.8877, 0.304], ["Al", 0.675, 0.5685, 0.5692], ["O", 0.3942, 0.9902, 0.9869], ["Al", 0.8967, 0.3855, 0.8384], ["Al", 0.6543, 0.9412, 0.2842], ["B", 0.0592, 0.5683, 0.7535], ["O", 0.1645, 0.6398, 0.5193], ["O", 0.8153, 0.8945, 0.9356], ["O", 0.7421, 0.3664, 0.2998], ["O", 0.2605, 0.0409, 0.2832], ["Al", 0.735, 0.8729, 0.8102], ["O", 0.3866, 0.5895, 0.0799], ["O", 0.5724, 0.6594, 0.4994], ["O", 0.3733, 0.5721, 0.6092], ["O", 0.7274, 0.107, 0.0615], ["O", 0.0906, 0.0917, 0.4381], ["O", 0.4143, 0.9888, 0.6739], ["Al", 0.3236, 0.1091, 0.9432], ["O", 0.9364, 0.1052, 0.9199], ["O", 0.1708, 0.5461, 0.7422], ["O", 0.2185, 0.1507, 0.0507], ["Al", 0.4164, 0.5463, 0.4616], ["Al", 0.8946, 0.7101, 0.6429], ["O", 0.7198, 0.0578, 0.5744], ["O", 0.5922, 0.6489, 0.1779], ["Al", 0.4952, 0.7311, 0.2664], ["O", 0.5993, 0.9673, 0.1419], ["O", 0.0463, 0.8151, 0.9358], ["O", 0.2505, 0.7637, 0.7323], ["O", 0.1595, 0.9463, 0.7452], ["B", 0.6244, 0.0886, 0.1101], ["Al", 0.7438, 0.6472, 0.1736], ["Al", 0.2394, 0.1377, 0.4078], ["O", 0.375, 0.241, 0.3916], ["B", 0.6196, 0.7757, 0.4773], ["Al", 0.4819, 0.9028, 0.0612], ["Al", 0.2241, 0.305, 0.059], ["Al", 0.2447, 0.6314, 0.3194], ["O", 0.8932, 0.9173, 0.4857], ["O", 0.4924, 0.1423, 0.5791], ["O", 0.8958, 0.2522, 0.78], ["B", 0.1486, 0.0657, 0.7746], ["Al", 0.5803, 0.0076, 0.6418], ["O", 0.9271, 0.4617, 0.2749], ["O", 0.8081, 0.6787, 0.0349], ["Al", 0.5268, 0.549, 0.0667], ["O", 0.6562, 0.0669, 0.353], ["O", 0.0828, 0.6242, 0.3415], ["O", 0.4114, 0.2414, 0.944], ["O", 0.5829, 0.5971, 0.931], ["O", 0.3295, 0.8277, 0.5296], ["Al", 0.8464, 0.522, 0.0145], ["B", 0.0659, 0.6502, 0.458], ["O", 0.1815, 0.9123, 0.1264], ["O", 0.9179, 0.9412, 0.1115], ["O", 0.4763, 0.4096, 0.5227], ["B", 0.8192, 0.4374, 0.2458], ["O", 0.726, 0.466, 0.4768], ["O", 0.668, 0.7336, 0.8258], ["Al", 0.1347, 0.7778, 0.0661], ["B", 0.9081, 0.9159, 0.2262], ["B", 0.0157, 0.4201, 0.0615], ["O", 0.4064, 0.3722, 0.7794], ["O", 0.2211, 0.6635, 0.1702], ["O", 0.2902, 0.085, 0.5448], ["O", 0.9302, 0.3769, 0.9895], ["O", 0.004, 0.7372, 0.1329], ["O", 0.0286, 0.1227, 0.2094]]}, "structure_after_r2scan": {"lattice_angstrom": [[11.546, -0.115, -0.012], [-0.115, 11.574, 0.123], [-0.012, 0.123, 11.544]], "sites_fractional": [["O", 0.2401, 0.1144, 0.8188], ["O", 0.6503, 0.2717, 0.4597], ["O", 0.6408, 0.9758, 0.7739], ["O", 0.5929, 0.5162, 0.6991], ["Al", 0.7443, 0.1429, 0.4424], ["B", 0.3935, 0.0738, 0.6004], ["Al", 0.0349, 0.9514, 0.4436], ["Al", 0.4703, 0.2842, 0.0909], ["O", 0.246, 0.7165, 0.9792], ["O", 0.4011, 0.6527, 0.3466], ["B", 0.2427, 0.8288, 0.4575], ["B", 0.3529, 0.3341, 0.8798], ["B", 0.7093, 0.3728, 0.4173], ["O", 0.8453, 0.6746, 0.2789], ["O", 0.9945, 0.5389, 0.0779], ["O", 0.7471, 0.7612, 0.481], ["O", 0.5479, 0.4081, 0.0846], ["Al", 0.2461, 0.6401, 0.6502], ["Al", 0.2851, 0.8971, 0.2374], ["Al", 0.2882, 0.3425, 0.315], ["O", 0.0454, 0.1253, 0.7486], ["Al", 0.0166, 0.1886, 0.3461], ["Al", 0.7671, 0.9068, 0.5651], ["Al", 0.8474, 0.0343, 0.0078], ["O", 0.2357, 0.7952, 0.3433], ["Al", 0.4541, 0.4593, 0.6734], ["Al", 0.1189, 0.8058, 0.8003], ["Al", 0.1506, 0.0615, 0.1629], ["O", 0.5428, 0.1618, 0.1285], ["O", 0.8797, 0.1945, 0.4047], ["O", 0.7824, 0.6113, 0.6709], ["O", 0.7801, 0.4865, 0.8804], ["O", 0.2936, 0.4824, 0.3712], ["Al", 0.9143, 0.8041, 0.0199], ["O", 0.4156, 0.8386, 0.1854], ["B", 0.9582, 0.1637, 0.8197], ["O", 0.0206, 0.6927, 0.7354], ["O", 0.9768, 0.4911, 0.7684], ["Al", 0.6886, 0.5792, 0.8014], ["B", 0.5919, 0.7168, 0.9173], ["O", 0.1018, 0.3678, 0.1148], ["O", 0.589, 0.8173, 0.352], ["O", 0.9611, 0.6907, 0.4962], ["Al", 0.2735, 0.9053, 0.6391], ["Al", 0.8685, 0.7853, 0.3868], ["Al", 0.9804, 0.6064, 0.2226], ["Al", 0.4969, 0.2646, 0.483], ["O", 0.8312, 0.8411, 0.6922], ["B", 0.2886, 0.6498, 0.0672], ["O", 0.3355, 0.3188, 0.1687], ["O", 0.5445, 0.7963, 0.9796], ["O", 0.2567, 0.3722, 0.9301], ["O", 0.6049, 0.8652, 0.5599], ["O", 0.8017, 0.8924, 0.2739], ["O", 0.7699, 0.4968, 0.1457], ["O", 0.1485, 0.8763, 0.5119], ["O", 0.1614, 0.2624, 0.3475], ["O", 0.9968, 0.8831, 0.3064], ["Al", 0.6745, 0.5666, 0.5709], ["O", 0.3932, 0.9928, 0.9893], ["Al", 0.8938, 0.3873, 0.8377], ["Al", 0.6574, 0.9428, 0.2824], ["B", 0.0594, 0.5702, 0.7537], ["O", 0.1657, 0.6399, 0.5189], ["O", 0.818, 0.8988, 0.9358], ["O", 0.7364, 0.3704, 0.3029], ["O", 0.2587, 0.0388, 0.2858], ["Al", 0.7381, 0.8747, 0.8104], ["O", 0.3829, 0.5871, 0.0746], ["O", 0.5703, 0.6533, 0.496], ["O", 0.3717, 0.5725, 0.6089], ["O", 0.7338, 0.1099, 0.0628], ["O", 0.0892, 0.0887, 0.4431], ["O", 0.4149, 0.9814, 0.6731], ["Al", 0.3189, 0.1089, 0.946], ["O", 0.9444, 0.11, 0.9244], ["O", 0.1721, 0.5524, 0.7483], ["O", 0.2151, 0.1503, 0.0538], ["Al", 0.4206, 0.5512, 0.4624], ["Al", 0.8951, 0.7106, 0.6436], ["O", 0.7191, 0.0524, 0.5688], ["O", 0.5912, 0.6497, 0.1769], ["Al", 0.4965, 0.7328, 0.2638], ["O", 0.6025, 0.967, 0.1389], ["O", 0.0478, 0.8171, 0.934], ["O", 0.2469, 0.7719, 0.7222], ["O", 0.1507, 0.9505, 0.7379], ["B", 0.6289, 0.0903, 0.1089], ["Al", 0.7431, 0.6471, 0.1707], ["Al", 0.2386, 0.1346, 0.4102], ["O", 0.3727, 0.2397, 0.3979], ["B", 0.6192, 0.7728, 0.476], ["Al", 0.4839, 0.9039, 0.0572], ["Al", 0.2223, 0.3042, 0.0627], ["Al", 0.2444, 0.6281, 0.3179], ["O", 0.8982, 0.9112, 0.4888], ["O", 0.4922, 0.1409, 0.5804], ["O", 0.8919, 0.2533, 0.7822], ["B", 0.1437, 0.0673, 0.7725], ["Al", 0.5798, 0.0002, 0.6405], ["O", 0.925, 0.4623, 0.2762], ["O", 0.8101, 0.6799, 0.0327], ["Al", 0.5229, 0.5487, 0.068], ["O", 0.6579, 0.07, 0.3459], ["O", 0.0818, 0.6214, 0.3421], ["O", 0.4078, 0.2424, 0.948], ["O", 0.5812, 0.5979, 0.9324], ["O", 0.3392, 0.828, 0.5205], ["Al", 0.8481, 0.5235, 0.0134], ["B", 0.0663, 0.6476, 0.4581], ["O", 0.1822, 0.9132, 0.1255], ["O", 0.9205, 0.9405, 0.1126], ["O", 0.4764, 0.4114, 0.5247], ["B", 0.8165, 0.4385, 0.2468], ["O", 0.7274, 0.4644, 0.4826], ["O", 0.669, 0.7352, 0.8261], ["Al", 0.136, 0.7787, 0.0647], ["B", 0.912, 0.9171, 0.2287], ["B", 0.0171, 0.4224, 0.062], ["O", 0.4017, 0.3696, 0.7791], ["O", 0.2201, 0.6605, 0.1676], ["O", 0.2892, 0.0731, 0.548], ["O", 0.9317, 0.3808, 0.9883], ["O", 0.0052, 0.7383, 0.133], ["O", 0.0258, 0.1162, 0.2156]]}, "run_times": ["r²SCAN and HSE06 on the channel's crystal in our DFT code (4 atoms): 11 s on 16 vCPUs (Intel Xeon).", "melt, quench and vibrations of the glass with PET-MAD, 6 runs (125 atoms): 1,975 to 2,068 s each on 4 vCPUs (AMD EPYC).", "r²SCAN relaxation of the glass in our DFT code, 6 runs (125 atoms): 173 to 475 s each on 16 vCPUs (AMD EPYC, Intel Xeon).", "levels of the glass in our DFT code, once with HSE06 and twice with dielectric-dependent PBE0, 6 runs (125 atoms): 209 to 806 s each on 16 vCPUs (AMD EPYC).", "melt and quench of the insulator on the channel with PET-MAD, 10 runs (312 atoms): 1,537 to 1,995 s each on 16 vCPUs (AMD EPYC).", "r²SCAN relaxation of the stack in our DFT code, 10 runs (402 atoms): 448 to 1,365 s each on 16 vCPUs (AMD EPYC, Intel Xeon)."]}